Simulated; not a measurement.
{"series": "Binding of C₆H₅N₃, to give Ru(III) with n × benzotriazole, at a net charge of +3", "what_changes": "the number of ligands, n", "about": "These values are gathered from the members' own records, and the series may have further members that aren't given here. A pair of members is compared in the methods that have both. The methods disagree on it if two put it in opposite orders, each by more than any stated margin, and it's otherwise too close to tell if one is within that margin. Signs are counted likewise. A percentage is null where the mean size is within the margin. Agreement between methods doesn't show that they're right.", "quantities": [{"quantity": "log₁₀ K of binding, with 12 outer waters", "methods_and_checks": ["Single points in def2-TZVPD and SMD water, with any CCSD(T) in a local approximation (DLPNO) and near its basis limit, on B3LYP-D4's structures and vibrations of the lowest forms that a learned potential proposed, at 25 °C. Any CCSD(T) has ωB97M-V's outer waters. All methods share their arrangements, which scatter by about 6 kJ/mol a solute, so small differences between members may be chance. Against 553 binding constants that were measured, or follow from measured constants, ωB97M-V's values with 12 outer waters were 2.5 powers of ten off on average (50% of their mean size), with a mean error of +1.8. The other methods' average misses were: PBE0-D3(BJ) 3.3, r²SCAN-D4 2.9, CCSD(T) 2.5 (on 131). Between like-charged cases that differ only in the ion or the ligand, the 2741 changes were off by 67% of their measured mean size, and 92% of the 1754 of a power of ten or more had the right sign. Within one oxidation state, the 2708 changes were off by 67% of their measured mean size, and 92% of the 1736 of a power of ten or more had the right sign. The check of ωB97M-V, whose marks were 2 powers of ten, 50% and 85%, was missed."], "members": [{"member": "n = 1", "note": "[Ru(H₂O)₆]³⁺ + C₆H₅N₃ ⇌ [Ru(C₆H₅N₃)(H₂O)₅]³⁺ + H₂O. Its record lists a doubt.", "ωB97M-V": 5.5, "PBE0-D3(BJ)": 4.5, "r²SCAN-D4": 4.9}, {"member": "n = 2", "note": "[Ru(C₆H₅N₃)(H₂O)₅]³⁺ + C₆H₅N₃ ⇌ [Ru(C₆H₅N₃)₂(H₂O)₄]³⁺ + H₂O. Its record lists a doubt.", "ωB97M-V": 6.9, "PBE0-D3(BJ)": 7.6, "r²SCAN-D4": 8.4}], "agreement": {"margin": 0.5, "all methods": {"on_each_member's_sign": {"agree": 2, "disagree": 0}, "on_each_pair's_order": {"agree": 1, "disagree": 0}}, "PBE0-D3(BJ) against ωB97M-V": {"on_each_member's_sign": {"agree": 2, "disagree": 0}, "on_each_pair's_order": {"agree": 1, "disagree": 0}, "mean_difference": -0.15, "mean_absolute_difference_as_percent_of_the_mean_size": 13.7, "mean_absolute_difference_in_changes_between_members_as_percent_of_their_mean_size": 121.4}, "r²SCAN-D4 against ωB97M-V": {"on_each_member's_sign": {"agree": 2, "disagree": 0}, "on_each_pair's_order": {"agree": 1, "disagree": 0}, "mean_difference": 0.45, "mean_absolute_difference_as_percent_of_the_mean_size": 16.9, "mean_absolute_difference_in_changes_between_members_as_percent_of_their_mean_size": 150.0}}}, {"quantity": "log₁₀ K of binding, with no outer waters", "methods_and_checks": ["Single points in def2-TZVPD and SMD water, with any CCSD(T) in a local approximation (DLPNO) and near its basis limit, on B3LYP-D4's structures and vibrations of the lowest forms that a learned potential proposed, at 25 °C. Each species' form was chosen by ωB97M-V, allowing for outer waters, and so needn't be its lowest without them, or in another method. Against 553 binding constants that were measured, or follow from measured constants, ωB97M-V's values with no outer waters were 9.3 powers of ten off on average (185% of their mean size), with a mean error of +9.3. The other methods' average misses were: PBE0-D3(BJ) 10.0, r²SCAN-D4 10.1, LC-ωPBE-D3(BJ) 10.4, CCSD(T) 9.1 (on 188). Between like-charged cases that differ only in the ion or the ligand, the 2741 changes were off by 121% of their measured mean size, and 93% of the 1754 of a power of ten or more had the right sign. Within one oxidation state, the 2708 changes were off by 120% of their measured mean size, and 93% of the 1736 of a power of ten or more had the right sign. The check of ωB97M-V, whose marks were 2 powers of ten, 50% and 85%, was missed."], "members": [{"member": "n = 1", "note": "[Ru(H₂O)₆]³⁺ + C₆H₅N₃ ⇌ [Ru(C₆H₅N₃)(H₂O)₅]³⁺ + H₂O. Its record lists a doubt.", "ωB97M-V": 6.7, "PBE0-D3(BJ)": 8.3, "r²SCAN-D4": 8.3, "LC-ωPBE-D3(BJ)": 7.9}, {"member": "n = 2", "note": "[Ru(C₆H₅N₃)(H₂O)₅]³⁺ + C₆H₅N₃ ⇌ [Ru(C₆H₅N₃)₂(H₂O)₄]³⁺ + H₂O. Its record lists a doubt.", "ωB97M-V": 7.0, "PBE0-D3(BJ)": 8.1, "r²SCAN-D4": 8.6, "LC-ωPBE-D3(BJ)": 8.1}], "agreement": {"margin": 0.5, "all methods": {"on_each_member's_sign": {"agree": 2, "disagree": 0}, "on_each_pair's_order": {"agree": 0, "disagree": 0, "too_close_to_tell": 1}}, "PBE0-D3(BJ) against ωB97M-V": {"on_each_member's_sign": {"agree": 2, "disagree": 0}, "on_each_pair's_order": {"agree": 0, "disagree": 0, "too_close_to_tell": 1}, "mean_difference": 1.35, "mean_absolute_difference_as_percent_of_the_mean_size": 19.7, "mean_absolute_difference_in_changes_between_members_as_percent_of_their_mean_size": null}, "r²SCAN-D4 against ωB97M-V": {"on_each_member's_sign": {"agree": 2, "disagree": 0}, "on_each_pair's_order": {"agree": 0, "disagree": 0, "too_close_to_tell": 1}, "mean_difference": 1.6, "mean_absolute_difference_as_percent_of_the_mean_size": 23.4, "mean_absolute_difference_in_changes_between_members_as_percent_of_their_mean_size": null}, "LC-ωPBE-D3(BJ) against ωB97M-V": {"on_each_member's_sign": {"agree": 2, "disagree": 0}, "on_each_pair's_order": {"agree": 0, "disagree": 0, "too_close_to_tell": 1}, "mean_difference": 1.15, "mean_absolute_difference_as_percent_of_the_mean_size": 16.8, "mean_absolute_difference_in_changes_between_members_as_percent_of_their_mean_size": null}}}, {"quantity": "the product's shortest bond from the centre to that ligand, in Å", "methods_and_checks": ["B3LYP-D4 in C-PCM water, with no outer waters. Each species' form was chosen by ωB97M-V, allowing for outer waters, and so needn't be its lowest without them, or in another method."], "members": [{"member": "n = 1", "note": "In [Ru(C₆H₅N₃)(H₂O)₅]³⁺.", "B3LYP-D4": 2.01}, {"member": "n = 2", "note": "In [Ru(C₆H₅N₃)₂(H₂O)₄]³⁺.", "B3LYP-D4": 2.01}]}]}